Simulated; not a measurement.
{"property": "adsorption energy", "adsorbate": "thiophene", "adsorbate_name": "thiophene", "adsorbate_formula": "C4H4S", "surface": "Ru(0001), with a quarter layer of O in hcp hollows (2×2)", "series": ["Adsorption of aromatic rings on Ru(0001), with a quarter layer of O in hcp hollows (2×2), changing the ring", "Adsorption of thiophene on metals with adsorbed O, changing the metal, with its usual cover of O", "Adsorption of thiophene on the metals, nitrides and oxides that meet in selective deposition, changing the surface", "Adsorption of thiophene on Ru(0001), changing how the surface is ended"], "definition": "The energy of the slab with one adsorbate, less those of the relaxed clean slab and the free adsorbate, so that a negative one means binding. It has no zero-point, thermal or spin–orbit term.", "method": "Plane-wave PAW DFT, with a dipole correction and Gaussian smearing of 0.2 eV, extrapolated to none. r²SCAN+rVV10 relaxed the slabs at a cutoff of 570 eV with a shifted 2×2 mesh, and their energies are single points with a shifted 3×3 mesh. rev-vdW-DF2 and vdW-DF2 each relaxed the lowest structure and its references again, with no search of its own (so a looser form may be lower in it) and with the slab scaled to its own lattice, at 510 eV (570 for vdW-DF2). The free adsorbate is in a box, at Γ with 0.01 eV of smearing, relaxed from a conformer that the learned potential OrbMol chose. The DFT code's cutoffs are the middle of a smooth edge, and its single points have its search for lower electronic states. The slab's runs have no spin.", "slab": "The slab was cut from the bulk crystal, with 4 atomic layers. The lowest 2 are held at the bulk's places. Its cell has 64 Ru and 4 O, and one adsorbate on one side, which is 0.99 per nm².", "search": "The learned potential PET-MAD with D3 and another learned potential proposed poses from 240 starts and 64 further moves. DFT took a few steps in 10 trials, and went on to relax 2. The search was for the whole molecule, and didn't look for its reactions, whose products may lie much lower. Starts were put in contact, so a barrier may lie between the gas and a structure here.", "known_errors": "This sort of face wasn't checked against measurements. On others r²SCAN+rVV10 mostly bound small adsorbates too strongly, with mean errors of 23% for atoms, radicals and CO on bare metals, 31% for other molecules there and 41% on bare conducting compounds. Against the RPA on its own structures, on Cu, Ru, Mo and TiN, r²SCAN+rVV10 bound molecules more strongly by 0.42 eV on average (44%, in 38 cases), and atoms and radicals by 0.45 eV (12%, in 17). rev-vdW-DF2 did so by 21% and 13%. In 70 random cases, two searches that were at least as thorough as this one differed by over 0.05 eV in five (by up to 1.2 eV, or about 50%), and in a sixth only one of them found a minimum with the molecule whole. So a lower structure is missed in a few per cent or more. In 25 cases, 1.3 to 2 times the area moved the energy by 0.02 eV on average (1%), and 0.19 at most. On ten metallic faces two more held layers moved CO's and O's energies by 0.06 eV on average (2%), and by 0.13 at most.", "doubts": ["Some of these results are doubtful; see the notes after them."], "adsorption_energy_eV": {"r²SCAN+rVV10": -1.74, "rev-vdW-DF2": -1.6, "vdW-DF2": null}, "why_null": {"vdW-DF2": "It didn't keep this form in that functional. 1 of its C is bonded to 1 O of the surface; its S is bonded to 2 Ru of the surface; 2 of its C are each bonded to 1 Ru of the surface. It has rearranged. Within the adsorbate 1 S–C bond opened. Within the slab 2 Ru–O bonds opened."}, "agreement": "The 2 functionals agree on the sign. They span 0.14 eV, or 8% of r²SCAN+rVV10's value.", "in_r²SCAN+rVV10": {"geometry": {"about": "A bond here is a distance within 0.4 Å of the sum of two covalent radii, or 0.3 Å with H.", "binding": "Its S is bonded to 1 Ru of the surface; 1 of its C is bonded to 1 O of the surface; 3 of its C are each bonded to 1 Ru of the surface. Within the slab 2 Ru–O bonds opened.", "bonds_to_the_surface": {"adsorbate S (which had bonds to 2 C) to surface Ru (which had 1 O among its neighbours)": {"ang": [2.34], "bond_index_ICOBI": [0.5]}, "adsorbate C (which had bonds to 1 C, 1 H and 1 S) to surface O (which had bonds to 3 Ru)": {"ang": [1.32], "bond_index_ICOBI": [1.2]}, "adsorbate C (which had bonds to 1 C, 1 H and 1 S) to surface Ru": {"ang": [2.16], "bond_index_ICOBI": [0.52]}, "adsorbate C (which had bonds to 2 C and 1 H) to surface Ru (which had 1 O among its neighbours)": {"ang": [2.17, 2.36], "bond_index_ICOBI": [0.46, 0.25]}}, "height_of_its_lowest_C_over_the_outermost_O_ang": 0.69, "its_most_changed_bonds_free_and_adsorbed_ang": {"S–C": [[1.709, 2.04], [1.709, 1.8]], "C–C": [[1.368, 1.51], [1.368, 1.456], [1.417, 1.424]], "C–H": [[1.078, 1.101], [1.078, 1.088], [1.081, 1.09], [1.081, 1.089]]}, "largest_move_in_the_slab_but_for_H_ang": {"O": 1.66}, "shortest_distance_to_its_periodic_images_ang": 6.68}, "parts_of_the_energy_eV": {"straining_the_slab": 2.88, "straining_the_adsorbate": 3.75, "joining_the_two_in_those_shapes": -8.37}, "rVV10's_term_within_the_whole_eV": -0.67, "bader_charges_e": {"net_on_the_adsorbate's_atoms": 0.4, "at_its_closest_bonds_before_and_after": {"adsorbate S (which had bonds to 2 C)": [0.26, -0.07], "surface O (which had bonds to 3 Ru)": [-0.93, -1.13], "adsorbate C (which had bonds to 1 C, 1 H and 1 S)": [-0.24, 0.74], "surface Ru": [-0.01, 0.13]}}, "dipole_of_the_free_adsorbate_debye": 0.51, "work_function_clean_and_covered_eV": [5.29, 4.54], "d_band_centre_of_the_clean_site_from_the_fermi_level_eV": {"Ru": -1.81}, "other_relaxed_structures": [{"binding": "Its S is bonded to 1 Ru of the surface.", "closest_bonds": ["adsorbate S (which had bonds to 2 C) to surface Ru, 2.41 Å"], "energy_from_the_same_zero_eV": -1.35}], "structure": {"about": "In Å, from the slab's nearest atom, with z along the outward normal.", "cell_ang": [[10.788, 0.0, 0.0], [-5.394, 9.343, 0.0], [0.0, 0.0, 28.0]], "adsorbate": ["C -1.44 -3.30 0.05", "C -1.54 -1.88 0.13", "C -0.31 -1.14 0.60", "S 1.09 -2.57 0.20", "C -0.12 -3.90 0.03", "H -2.29 -3.93 0.31", "H -2.47 -1.47 0.52", "H -0.25 -1.04 1.69", "H 0.07 -4.77 0.66"], "nearest_atoms_of_the_slab": ["O 0.00 0.00 0.00", "Ru -0.18 -4.43 -2.06", "Ru -1.60 -2.15 -2.02", "Ru 1.23 -2.19 -2.10", "Ru -2.92 -4.44 -2.03", "O -2.88 -6.09 -0.88", "Ru -0.18 0.19 -2.03", "Ru -2.87 0.17 -2.10", "Ru -4.19 -2.21 -2.05", "O 2.53 -6.07 -0.88", "Ru 2.53 -4.43 -2.03", "O -5.57 -1.38 -0.87", "Ru 1.09 -6.87 -2.01", "Ru 3.81 -2.20 -2.04", "Ru -1.45 -6.88 -2.01", "Ru 2.49 0.17 -2.11"]}}, "as_the_other_functionals_relaxed_it": {"rev-vdW-DF2": {"lattice_longer_by_percent": 0.5, "bond_from_its_S_to_Ru_ang": 2.34}}, "orbital_levels_from_the_vacuum_eV": {"about": "An empty level within 1.2 eV of the vacuum is left out.", "r²SCAN+rVV10": {"free_adsorbate": {"highest_filled": -6.04}}}, "notes_on_the_results": {"doubts": ["It counts as whole, but has 1 S–C bond stretched by over 18%, and so has gone part of the way to a reaction."]}, "runs_below": "They are those on the slab with its adsorbate, and any that ran out of memory. The references' had like inputs, and are left out with their warnings. The first steps were stopped after six on purpose, which the DFT code can call a failure.", "run_times": ["relaxations with a learned potential, and not DFT (77 atoms): 30 s on one shared H100.", "search for poses with the learned potential PET-MAD-S 1.6.0 and D3 (77 atoms): 1,112 s on 16 vCPUs (AMD EPYC).", "r²SCAN+rVV10 first steps from several poses in the DFT code, 3 runs (77 atoms): 393 to 1,037 s each on 8 vCPUs (AMD EPYC).", "r²SCAN+rVV10 relaxation (77 atoms): 298 s on 8 vCPUs (AMD EPYC).", "r²SCAN+rVV10 single point, 2 runs (77 atoms): 474 to 864 s each on 8 vCPUs (AMD EPYC).", "rev-vdW-DF2 relaxation (77 atoms): 185 s on 8 vCPUs (AMD EPYC).", "rev-vdW-DF2 single point (77 atoms): 159 s on 8 vCPUs (AMD EPYC).", "vdW-DF2 relaxation (77 atoms): 526 s on 8 vCPUs (AMD EPYC).", "vdW-DF2 single point (77 atoms): 129 s on 8 vCPUs (AMD EPYC)."]}